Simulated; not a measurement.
{"formula": "Cs2H6TeO6Cl2", "space_group": "P2_1/c", "property": "lattice thermal conductivity", "of": {"temperature_K": 600}, "method": {"name": "the phonons' Boltzmann equation with three-phonon, four-phonon and isotope scattering, and wave-like tunnelling between branches, on forces from r²SCAN", "program": "The DFT code, phono3py 4.13 and FourPhonon 1.3, with our own scripts for the force constants", "known_error": "In our tests near 300 K, some in PBEsol, crystals that were too anharmonic for this method or had imaginary modes came out at 0.3 to 4 times the measured value."}, "notes": ["Wavevectors q are in the reciprocal axes of the conventional cell.", "The values leave out spin–orbit coupling.", "The remaining notes are on the crystal's structure and ground state.", "The gap in r²SCAN is typically 20 to 30% too narrow, by our tests."], "caution": "Some of these results are doubtful; see the notes after them.", "structure": {"cell": {"a": 6.282, "b": 11.191, "c": 7.923, "beta": 107.83}, "sites": [["Cs", "4e", 0.2417, 0.1301, 0.5577], ["H", "4e", 0.1556, 0.6429, 0.3315], ["H", "4e", 0.2188, 0.6534, 0.6999], ["H", "4e", 0.3821, 0.0795, 0.0744], ["Te", "2a", 0, 0, 0], ["Cl", "4e", 0.3774, 0.6692, 0.1877], ["O", "4e", 0.0168, 0.6406, 0.3654], ["O", "4e", 0.1733, 0.5723, 0.7213], ["O", "4e", 0.2643, 0.0674, 0.9613]], "relaxed_in": "r²SCAN", "starting_structure": "a measured one from the Crystallography Open Database"}, "values": {"conductivity_W_per_m_K": null}, "ground_state": {"method": "r²SCAN", "program": "dft", "energy_above_hull_meV_per_atom": 0, "magnetic_order": "none"}, "notes_on_the_results": {"notes": ["The conductivity isn't settled, since the calculation gives its phonons a mean width of 51.9% of their frequencies, counting none as over 100%, which is too wide for the method, whose limit is 8%. That width may be the method's error, since the crystal has stiff bonds, with phonons up to 3483 cm⁻¹, and where such bonds swing, as in a molecular ion, this method can overstate four-phonon scattering. Without four-phonon scattering, whose calculated rates are unsure once they are so high, the mean width would be 7.7%. The fitted force constants give no imaginary phonon.", "The solution itself came to 1.59 W/(m K), as a mean over directions. That and the figures below may be far off, and count as no values. In our tests, crystals that were too anharmonic mostly came out at 0.4 to 0.9 times their measured conductivities, but CuI at 4 times. The force constants were fitted to the forces in 70 randomly displaced supercells, with Born charges found by perturbation theory with r²SCAN.", "By direction, the solution came to 1.68 W/(m K) along a, 1.66 along b and 1.35 along c, and its principal values are 1.34, 1.66 and 1.78. The lowest lies 10° from c.", "The heat capacity is 2.09 MJ/(m³ K). In displacements as large as classical thermal motion's, the cubic forces are 27% of the harmonic ones. The strongest bonds set that figure, which says little of a loosely held atom. Over all the modes, most of which carry little heat, the phonons' widths are on average 51.9% of their frequencies, and would be 7.7% without four-phonon scattering. Four-phonon collisions make 46% of the scattering of those that carry the heat.", "Half of the heat is carried by phonons below 26 cm⁻¹, and nine tenths below 56, in a spectrum that reaches 3483 and whose widest gap runs from 1118 to 3284. Half is carried by free paths of over 3.1 nm, in modes that hold 0.38% of the heat capacity. Half is carried by phonons that are faster than 1.5 km/s, and half by those that live longer than 1.8 ps. These medians follow whichever modes still carry the heat, so more scattering can raise them.", "By frequency, in steps of 20 cm⁻¹ from zero, the shares of the heat are 32, 49, 10, 3, 0 and 1%, with 5% above 120. By branch, counted from the lowest at each wavevector, the first 6 carry 27, 23, 27, 4, 2 and 1%, and the other 96 together 16%.", "These are the 8 modes with the largest shares of the heat on this mesh of 175 wavevectors, each with its number of equivalent wavevectors, its frequency, speed and lifetime, and their joint share: branch 3 at q = (1/7, 1/5, 0), ×4, 29 cm⁻¹, 2.4 km/s, 3.6 ps, 6.0%; branch 3 at q = (1/7, 0, 0), ×2, 21 cm⁻¹, 2.5 km/s, 3.5 ps, 4.2%; branch 1 at q = (0, 1/5, 0), ×2, 8 cm⁻¹, 1.4 km/s, 16 ps, 4.0%; branch 3 at q = (0, 1/5, 1/5), ×4, 30 cm⁻¹, 2.5 km/s, 1.9 ps, 4.0%; branch 3 at q = (0, 1/5, 0), ×2, 19 cm⁻¹, 3.0 km/s, 3.4 ps, 3.8%; branch 2 at q = (0, 1/5, 0), ×2, 11 cm⁻¹, 1.8 km/s, 7.5 ps, 3.2%; branch 1 at q = (1/7, 1/5, −1/5), ×4, 18 cm⁻¹, 1.7 km/s, 3.2 ps, 2.9%; branch 3 at q = (0, 0, 1/5), ×2, 26 cm⁻¹, 2.7 km/s, 1.8 ps, 2.7%. The modes nearest Γ also stand for the longer waves that the mesh misses, so their shares, and those of the lowest frequencies, depend on the mesh. The four-phonon rates are sampled at random, so the lifetime and share of a mode that is scattered mostly that way can be far off.", "It would be 8% higher without four-phonon scattering, the same with one isotope of each element, and the same by relaxation times, which treat every collision as resisting the flow. Tunnelling between modes gives 94% of it, or 1.5 W/(m K), which is left out of the shares of the heat above. In grains of 100 nm, whose walls scatter every phonon, it is 1.59 W/(m K), or 100% as much. That includes 1.5 W/(m K) of tunnelling, which was calculated again with the walls' scattering added to the modes' widths. Of the heat in those grains, tunnelling aside, half is carried below 26 cm⁻¹ and nine tenths below 59, and the lowest three branches carry 76%. With tunnelling, the conductivity within such a grain is 1.68 W/(m K) along a, 1.65 along b and 1.35 along c. Tunnelling isn't calculated again for the mean values without four-phonon scattering and with one isotope of each element, but is held at 1.5 W/(m K).", "By the fitted force constants, the lowest optical mode at Γ is 37 cm⁻¹, moving the atoms mostly along c, with 48% of its kinetic energy on Cs, 25% on Te and 18% on O; and the lowest mode of the waves that double the cell, at q = (0, 1/2, 0), is 20 cm⁻¹, moving the atoms mostly along c, with 50% of its kinetic energy on Cs, 21% on Te, 16% on O and 12% on Cl. Under 40 cm⁻¹ the fit can be off by tens of cm⁻¹, and can hide a weak instability. A mode can be low because its atoms are heavy, so these shares needn't show which atom is held most loosely.", "At 600 K its phonons are strongly damped. Heat then also shifts their frequencies, which is left out, and can change the value by a third or more. The widths and the four-phonon share may be too high, and the conductivity too low, since the crystal has stiff bonds, with phonons up to 3483 cm⁻¹, and where such bonds swing, as in a molecular ion, this method can overstate four-phonon scattering. Hydrogen's zero-point motion is large, and its effect on the force constants is left out. In our test, r²SCAN gave LiH 1.5 times its measured conductivity, and NaH 3 times a pressed pellet's.", "A separate calculation of its harmonic spectrum, by frozen waves, found no imaginary mode at its own wavevectors."]}, "run_times": {"this_property": ["Drawing of randomly displaced supercells: 4 s on 4 vCPUs (AMD EPYC).", "r²SCAN single point, 74 runs: from 7 s (102 atoms, 2 k-points) to 25 s (170 atoms, 4 k-points) on 16 vCPUs (AMD EPYC), summing to 16 min.", "r²SCAN DFPT permittivity and Born charges with their ground state (34 atoms, 20 k-points, further k-points of its own for the field's response): 23 s on 16 vCPUs (AMD EPYC).", "phono3py and FourPhonon, phonon Boltzmann transport with three-phonon scattering and randomly sampled four-phonon processes, after a fit of force constants to given forces (34 atoms, 175 three-phonon q-points): 17 min on 16 vCPUs (AMD EPYC).", "Together these used 9.1 vCPU-hours."]}}